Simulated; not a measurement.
{"material": "Nb₃Se₄ on SiGe(110)", "family": "metallic compounds on silicon and germanium", "design": {"semiconductor": "SiGe", "face": "(110)", "contact": "Nb3Se4"}, "name": "Nb₃Se₄ on SiGe(110)", "semiconductor": "SiGe", "semiconductor_face": "(110)", "contact": "Nb3Se4", "contact_structure": "relaxed from COD 1528080", "contact_space_group": "P6_3/m", "spin": "none, so any magnetic order is left out", "terminating_element": null, "segregated_element": null, "method": "Periodic cells of alternating semiconductor and contact, each with two interfaces and its own orientation of the contact, which takes the strain. The learned potential PET-MAD chose each cell's endings and arrangement. Our DFT code then relaxed all but the semiconductor's middle in r²SCAN (PAW, 480 eV). A barrier joins r²SCAN's Fermi level to the bulk's HSE06 band edges through the electrostatic potential in that middle, with spin–orbit coupling in the valence edge. It and the interface energy are means of the cell's two interfaces. The interface energy is against the bulk semiconductor and the strained contact, whose strain energy is the learned potential's, at the chemical potentials given, which are in the middle of any range that is left free, and against the pure element for any added atoms. That with no reservoir has each cell at the potentials that favour it least, of those that the two crystals allow. A relaxation has settled once its forces are under 0.12 eV/Å and the next step promises under 0.03 eV, or once they are under 0.35 eV/Å and two steps have gained under 0.03 eV.", "check_against_measurements": {"summary": "This method failed its comparison with measurements on such contacts. Against published barriers of 12 compound contacts on Si and Ge, half of them sputtered nitrides and most with one reading, it was 0.30 eV off (root mean square). The difference between two contacts was 0.36 eV off, which is worse than the 0.26 eV of predicting none, and had the right sign in only 7 of 18 pairs that differ by 0.2 eV or more. Three of the nitrides, including the worst miss, had an amorphous layer at the interface, which the calculation lacks, but it fails without them too. SiGe and interface energies are unchecked. So these values are this method's, and aren't known to be a real contact's.", "properties": {}}, "notes": ["with one cell, the barrier is that of the arrangement found, and another search could give a different one", "every interface is clean and at 0 K; the search lets the outer 3 to 4 Å of each crystal mix, which for a reactive metal can take up most or all of the contact, as that may be only 11 Å thick", "the search is short and can miss the lowest arrangement, and the barriers have no image lowering or band bending", "the k-mesh is shifted to leave out the zone's centre, so states at a band's very edge aren't sampled; a negative barrier means that the Fermi level lies in the band, and its size is rough", "VASP supplied the band edges' small steps from the k-mesh to the true extrema, and the spin–orbit shift", "SiGe is an ordered crystal, which stands for the alloy with equal parts"], "electron_barrier_eV": 0.45, "hole_barrier_eV": 0.58, "hse06_band_gap_eV": 1.03, "interface_energy_J_per_m2": 1.02, "interface_energy_with_no_reservoir_J_per_m2": 1.17, "values_are": "means over the cells", "cells_without_a_result": 0, "barrier_standard_error_eV": 0.14, "barrier_standard_error_is": "from the 0.14 eV by which such a contact's cells usually scatter", "chemical_potentials_against_the_elements_eV": {"Si": 0.01, "Ge": 0.01, "Nb": -1.2, "Se": -0.9}, "cells": [{"contact_face": "(10-10)", "contact_strains_percent": [-2.3, -5.1], "area_angstrom2": 65.2, "formula": "Ge40Nb20Se28Si38", "electron_barrier_eV": 0.45, "hole_barrier_eV": 0.58, "interface_energy_J_per_m2": 1.02, "k_mesh": [4, 4, 1], "largest_force_eV_per_angstrom": 0.09, "relaxation_settled": true, "thickest_mixed_layer_angstrom": 0.0, "contact_atoms": 48, "contact_atoms_over_3.6_angstrom_from_the_semiconductors": 32, "structure_from_the_learned_potential": {"lattice_angstrom": [[3.921, 5.545, 0.0], [-7.841, 5.545, 0.0], [-4.088, 2.05, 40.595]], "species": ["Nb", "Nb", "Nb", "Nb", "Nb", "Nb", "Nb", "Nb", "Se", "Se", "Se", "Se", "Se", "Se", "Ge", "Si", "Si", "Si", "Ge", "Ge", "Ge", "Ge", "Si", "Ge", "Si", "Si", "Si", "Si", "Si", "Ge", "Ge", "Ge", "Si", "Si", "Si", "Ge", "Ge", "Ge", "Si", "Si", "Si", "Ge", "Ge", "Ge", "Si", "Si", "Si", "Ge", "Ge", "Ge", "Si", "Si", "Si", "Ge", "Ge", "Ge", "Si", "Si", "Si", "Ge", "Ge", "Ge", "Si", "Si", "Si", "Ge", "Ge", "Ge", "Si", "Si", "Si", "Ge", "Ge", "Ge", "Ge", "Ge", "Ge", "Si", "Si", "Si", "Ge", "Si", "Si", "Si", "Ge", "Ge", "Ge", "Ge", "Si", "Ge", "Ge", "Si", "Se", "Se", "Se", "Se", "Se", "Se", "Nb", "Nb", "Nb", "Nb", "Nb", "Nb", "Nb", "Nb", "Se", "Se", "Se", "Se", "Se", "Se", "Nb", "Nb", "Se", "Se", "Se", "Se", "Nb", "Nb", "Se", "Se", "Se", "Se", "Se", "Se"], "cartesian_positions_angstrom": [[-1.132, 2.972, -16.905], [0.841, 5.732, -16.846], [-3.457, 6.726, -15.724], [-1.561, 9.45, -15.722], [-6.31, 6.644, -15.705], [-4.41, 9.382, -15.683], [-0.916, 4.905, -14.708], [-2.848, 2.177, -14.698], [-0.364, 2.451, -14.534], [1.574, 5.266, -14.412], [-3.487, 4.639, -14.008], [-1.493, 7.399, -13.905], [-3.022, 10.491, -13.879], [-4.979, 7.688, -13.814], [-0.281, 4.189, -11.974], [-2.076, 2.523, -11.916], [1.903, 3.038, -11.774], [-1.896, 8.3, -11.672], [-3.834, 4.069, -11.546], [-3.826, 9.711, -11.561], [1.9, 6.857, -9.848], [-5.847, 7.067, -9.862], [-0.003, 5.394, -9.873], [-1.89, 6.86, -9.775], [-3.931, 5.639, -9.774], [-7.785, 5.67, -9.736], [-1.987, 2.729, -7.887], [-1.941, 8.316, -7.852], [-5.856, 8.355, -7.84], [-3.917, 4.174, -7.853], [-3.883, 9.734, -7.832], [-0.022, 4.112, -7.852], [-3.914, 5.546, -5.882], [-7.833, 5.563, -5.872], [-0.009, 5.526, -5.898], [-1.953, 6.932, -5.883], [-5.865, 6.941, -5.888], [1.948, 6.925, -5.893], [-1.96, 8.317, -3.921], [-5.881, 8.317, -3.921], [-1.96, 2.772, -3.921], [-3.921, 4.158, -3.921], [-3.921, 9.703, -3.921], [0.0, 4.158, -3.921], [-3.921, 5.545, -1.96], [0.0, 0.0, -1.96], [0.0, 5.545, -1.96], [-1.96, 6.931, -1.96], [-5.881, 6.931, -1.96], [1.96, 6.931, -1.96], [-1.96, 8.317, 0.0], [-5.881, 8.317, 0.0], [-1.96, 2.772, 0.0], [-3.921, 4.158, 0.0], [-3.921, 9.703, 0.0], [0.0, 4.158, 0.0], [-3.921, 5.545, 1.96], [-7.841, 5.545, 1.96], [0.0, 5.545, 1.96], [-1.96, 6.931, 1.96], [-5.881, 6.931, 1.96], [1.96, 6.931, 1.96], [-1.96, 8.317, 3.921], [1.96, 2.772, 3.921], [-1.96, 2.772, 3.921], [-3.921, 4.158, 3.921], [-3.921, 9.703, 3.921], [0.0, 4.158, 3.921], [-3.937, 5.532, 5.887], [-7.85, 5.544, 5.884], [0.016, 5.551, 5.888], [-1.97, 6.91, 5.866], [-5.887, 6.927, 5.887], [1.971, 6.953, 5.905], [-3.952, 4.114, 7.833], [-3.945, 9.705, 7.85], [0.039, 4.192, 7.873], [-2.003, 8.285, 7.828], [-1.935, 2.819, 7.871], [-5.882, 8.291, 7.872], [-2.012, 6.772, 9.694], [3.847, 5.628, 9.765], [0.072, 5.613, 9.821], [-3.967, 5.417, 9.843], [-5.881, 6.862, 9.832], [-1.955, 1.549, 9.901], [-2.027, 8.258, 11.608], [-4.006, 9.711, 11.633], [1.849, 2.856, 11.661], [-3.788, 3.907, 11.738], [0.109, 4.443, 11.889], [-1.637, 2.754, 12.041], [-4.867, 4.821, 13.879], [-2.894, 7.552, 13.922], [3.426, 5.108, 13.983], [1.504, 2.321, 14.023], [0.351, 7.237, 14.438], [-1.619, 4.505, 14.556], [-1.079, 2.047, 14.723], [0.873, 4.79, 14.754], [-1.505, 8.665, 15.724], [-3.513, 5.858, 15.749], [-4.352, 8.601, 15.762], [-6.371, 5.782, 15.768], [1.084, 6.775, 16.884], [-0.861, 3.994, 16.936], [1.629, 4.323, 17.227], [-0.347, 1.538, 17.218], [-1.508, 6.544, 17.4], [-3.463, 3.767, 17.415], [-4.901, 6.863, 17.658], [-2.911, 9.616, 17.674], [-3.069, 5.573, 19.385], [-1.11, 8.335, 19.384], [-0.962, 4.075, 19.811], [1.001, 6.844, 19.8], [-3.156, 7.71, 20.833], [-5.116, 4.935, 20.821], [-1.045, 6.218, 21.253], [-3.007, 3.436, 21.25], [0.752, 4.942, 22.966], [-1.177, 2.151, 22.982], [-2.615, 5.241, 23.219], [-0.648, 8.009, 23.24], [-5.74, 7.479, 23.396], [-3.789, 10.232, 23.41]]}, "structure_relaxed_in_r2scan": {"lattice_angstrom": [[3.921, 5.545, 0.0], [-7.841, 5.545, 0.0], [-4.041, 2.03, 40.562]], "species": ["Nb", "Nb", "Nb", "Nb", "Nb", "Nb", "Nb", "Nb", "Se", "Se", "Se", "Se", "Se", "Se", "Ge", "Si", "Si", "Si", "Ge", "Ge", "Ge", "Ge", "Si", "Ge", "Si", "Si", "Si", "Si", "Si", "Ge", "Ge", "Ge", "Si", "Si", "Si", "Ge", "Ge", "Ge", "Si", "Si", "Si", "Ge", "Ge", "Ge", "Si", "Si", "Si", "Ge", "Ge", "Ge", "Si", "Si", "Si", "Ge", "Ge", "Ge", "Si", "Si", "Si", "Ge", "Ge", "Ge", "Si", "Si", "Si", "Ge", "Ge", "Ge", "Si", "Si", "Si", "Ge", "Ge", "Ge", "Ge", "Ge", "Ge", "Si", "Si", "Si", "Ge", "Si", "Si", "Si", "Ge", "Ge", "Ge", "Ge", "Si", "Ge", "Ge", "Si", "Se", "Se", "Se", "Se", "Se", "Se", "Nb", "Nb", "Nb", "Nb", "Nb", "Nb", "Nb", "Nb", "Se", "Se", "Se", "Se", "Se", "Se", "Nb", "Nb", "Se", "Se", "Se", "Se", "Nb", "Nb", "Se", "Se", "Se", "Se", "Se", "Se"], "cartesian_positions_angstrom": [[-1.168, 2.974, -16.892], [0.812, 5.758, -16.823], [-3.526, 6.718, -15.697], [-1.568, 9.479, -15.674], [-6.388, 6.646, -15.676], [-4.418, 9.43, -15.642], [-0.909, 4.937, -14.663], [-2.874, 2.181, -14.673], [-0.401, 2.494, -14.515], [1.562, 5.295, -14.377], [-3.481, 4.66, -13.957], [-1.517, 7.416, -13.882], [-3.038, 10.512, -13.802], [-5.037, 7.71, -13.82], [-0.288, 4.175, -11.977], [-2.057, 2.486, -11.918], [1.905, 3.04, -11.75], [-1.878, 8.284, -11.649], [-3.809, 4.019, -11.516], [-3.803, 9.685, -11.535], [1.901, 6.854, -9.84], [-5.83, 7.06, -9.848], [0.013, 5.369, -9.86], [-1.875, 6.836, -9.761], [-3.922, 5.623, -9.775], [-7.779, 5.676, -9.735], [-1.974, 2.718, -7.88], [-1.934, 8.313, -7.854], [-5.852, 8.364, -7.84], [-3.903, 4.164, -7.851], [-3.872, 9.733, -7.839], [-0.019, 4.112, -7.841], [-3.91, 5.543, -5.881], [-7.827, 5.561, -5.873], [-0.004, 5.523, -5.892], [-1.949, 6.932, -5.883], [-5.858, 6.943, -5.892], [1.95, 6.925, -5.888], [-1.96, 8.317, -3.921], [-5.881, 8.317, -3.921], [-1.96, 2.772, -3.921], [-3.921, 4.158, -3.921], [-3.921, 9.703, -3.921], [0.0, 4.158, -3.921], [-3.921, 5.545, -1.96], [0.0, 0.0, -1.96], [0.0, 5.545, -1.96], [-1.96, 6.931, -1.96], [-5.881, 6.931, -1.96], [1.96, 6.931, -1.96], [-1.96, 8.317, 0.0], [-5.881, 8.317, 0.0], [-1.96, 2.772, 0.0], [-3.921, 4.158, 0.0], [-3.921, 9.703, 0.0], [0.0, 4.158, 0.0], [-3.921, 5.545, 1.96], [-7.841, 5.545, 1.96], [0.0, 5.545, 1.96], [-1.96, 6.931, 1.96], [-5.881, 6.931, 1.96], [1.96, 6.931, 1.96], [-1.96, 8.317, 3.921], [1.96, 2.772, 3.921], [-1.96, 2.772, 3.921], [-3.921, 4.158, 3.921], [-3.921, 9.703, 3.921], [0.0, 4.158, 3.921], [-3.946, 5.534, 5.889], [-7.855, 5.546, 5.883], [0.01, 5.552, 5.884], [-1.977, 6.916, 5.873], [-5.892, 6.937, 5.892], [1.963, 6.959, 5.903], [-3.959, 4.114, 7.835], [-3.952, 9.715, 7.857], [0.019, 4.206, 7.868], [-2.016, 8.29, 7.841], [-1.947, 2.822, 7.867], [-5.896, 8.307, 7.874], [-2.022, 6.771, 9.706], [3.829, 5.657, 9.759], [0.068, 5.614, 9.818], [-3.985, 5.425, 9.835], [-5.888, 6.878, 9.835], [-1.98, 1.579, 9.9], [-2.091, 8.295, 11.586], [-4.055, 9.725, 11.616], [1.792, 2.902, 11.631], [-3.826, 3.882, 11.721], [0.069, 4.484, 11.895], [-1.65, 2.77, 12.061], [-4.819, 4.797, 13.88], [-2.873, 7.53, 13.87], [3.442, 5.094, 13.954], [1.496, 2.302, 13.975], [0.364, 7.213, 14.412], [-1.597, 4.473, 14.534], [-1.083, 2.022, 14.683], [0.88, 4.781, 14.726], [-1.496, 8.627, 15.698], [-3.459, 5.849, 15.728], [-4.347, 8.583, 15.725], [-6.326, 5.786, 15.744], [1.106, 6.755, 16.861], [-0.839, 3.992, 16.921], [1.652, 4.306, 17.188], [-0.324, 1.533, 17.16], [-1.485, 6.536, 17.394], [-3.451, 3.754, 17.393], [-4.871, 6.848, 17.614], [-2.897, 9.607, 17.614], [-3.058, 5.57, 19.385], [-1.105, 8.336, 19.387], [-0.949, 4.067, 19.784], [1.008, 6.844, 19.773], [-3.138, 7.698, 20.84], [-5.101, 4.931, 20.822], [-1.026, 6.204, 21.223], [-2.991, 3.431, 21.224], [0.773, 4.935, 23.002], [-1.176, 2.149, 22.992], [-2.592, 5.238, 23.223], [-0.638, 8.001, 23.214], [-5.724, 7.467, 23.442], [-3.78, 10.239, 23.423]]}}], "notes_on_the_results": {"notes": ["the search could add or remove atoms at the chemical potentials given, as if from a reservoir, and the interface energy includes what that gained; had the two crystals been their only source, with pure elements left over, the same cells would give 1.17 J/m², or less if those elements reacted in turn"]}, "run_times": ["structure search with the learned potential PET-MAD (126 atoms): 836 s on 16 vCPUs (AMD EPYC).", "r²SCAN relaxation in our DFT code (126 atoms): 83 s on 16 vCPUs (AMD EPYC).", "r²SCAN single point in our DFT code (126 atoms): 1,225 s on 16 vCPUs (Intel Xeon)."]}